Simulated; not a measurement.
{"formula": "Ba5Au2Zn5", "space_group": "C2/m", "property": "optical response and colour of a metal", "method": {"name": "r²SCAN", "program": "dft", "known_error": "In our tests on 21 metals, its reflectance near 633 nm missed the measured one by 4 percentage points in the median, but by 19 to 28 in copper, TiN and AuAl₂, and in an earlier test by 38 in VN."}, "notes": ["The spectrum is that of independent particles, without local fields or spin–orbit coupling. The free electrons' damping isn't calculated, but taken as 0.1 eV. The transitions between bands are smeared by 0.1 eV, and their lifetimes, which would smooth peaks and dips, are left out.", "A reflectance is a flat surface's at normal incidence, and the colour is that of its mirror reflection in daylight. They and ε are means over polarisations. The film is free-standing and has that mean ε, and the sunlight is AM1.5G. The sphere is far smaller than the wavelength, and a value for a range is a mean over photon energy.", "The lowest plasmon is taken as the first energy at which ε₁ rises through zero with an ε₂ under 2, or under 5 if that zero is sharp. The strongest peak of energy loss can lie far higher."], "structure": {"cell": {"a": 17.867, "b": 4.457, "c": 12.949, "beta": 131.34}, "sites": [["Ba", "2a", 0, 0, 0], ["Ba", "4i", 0.3138, 0, 0.4212], ["Ba", "4i", 0.3848, 0, 0.1936], ["Au", "4i", 0.3833, 0, 0.7385], ["Zn", "2c", 0, 0, 0.5], ["Zn", "4i", 0.0723, 0, 0.3175], ["Zn", "4i", 0.2905, 0, 0.8403]], "relaxed_in": "r²SCAN", "starting_structure": "a calculated one from the Alexandria database"}, "values": {"unscreened_plasma_energy_of_free_electrons_eV": 2.84, "least_unscreened_plasma_energy_over_polarisations_eV": 2.43, "polarisation_of_plasmon_and_onset": "in the direction in which the crystal conducts best", "lowest_plasmon_eV": 7.48, "interband_onset_eV": null, "reflectance_percent": {"450 nm": 55, "550 nm": 56, "633 nm": 58, "650 nm": 59}, "permittivity_at_633_nm": {"ε1": -6.4, "ε2": 12}, "interband_ε2": {"0.5 eV": 74, "0.75 eV": 51, "1 eV": 30, "1.25 eV": 21, "1.5 eV": 15, "2 eV": 11, "3 eV": 4.1, "5 eV": 3.3}, "plasmonic_quality_−ε1/ε2_at_633_nm": 0.55, "colour_CIELAB": {"L*": 80, "a*": 0, "b*": 2, "C*": 2}, "sunlight_absorbed_by_an_opaque_piece_percent": 37, "daylight_through_a_10_nm_film_percent": 40, "width_of_hyperbolic_range_eV": 0.0, "absorption_of_a_small_sphere_in_water_um2_per_um3": {"400 to 700 nm": 37, "700 to 1350 nm": 7.0}, "mean_interband_ε2_from_800_to_2500_nm": 35}, "ground_state": {"method": "r²SCAN", "program": "dft", "energy_above_hull_meV_per_atom": 66, "magnetic_order": "none"}, "notes_on_the_results": {"notes": ["The free electrons' plasma energy is 2.84 eV (3.3 along b, 2.7 at 13° from a and 2.4 at 29° from c). The plasmon is given for light polarised in the direction in which the crystal conducts best. With the transitions between bands, the lowest plasmon lies at 7.48 eV, where that polarisation's ε₁ rises through zero and ε₂, with the free electrons' part, is 1.4.", "For light polarised in the direction in which the crystal conducts best, the ε₂ of the transitions between bands is already over 1 at 0.3 eV, the lowest energy that is looked at, so no onset is given. A clear window, in which it stays under 1 just above the plasmon, is looked for only where the plasmon lies under 5 eV.", "At 633 nm, depending on the polarisation, the reflectance runs from 52 to 62%, a contrast of 10 points.", "The absorption of a small sphere of it in water has no strong, clear peak between 0.5 and 5 eV, but rises to 87 μm² per μm³ by 5 eV. The sphere's plasmon needs ε₁ near −3.5 and a small ε₂.", "From 3.09 eV to 5.57 eV, ε₁ is negative for one polarisation and positive for another, and that is the widest of several such stretches. But to count as hyperbolic it has to be larger in size than ε₂ in both, and no such range is 0.05 eV wide. Within that stretch it comes nearest at 4.76 eV, where ε is −1.6 + 3.0i at 23° from a and 1.0 + 3.5i at 64° from c."]}, "run_times": {"this_property": ["r²SCAN single point with independent-particle optics (12 atoms, 160 k-points, 80-point k-mesh for the optics, 205 bands, k·p interpolation between the k-points): 73 s on 16 vCPUs (AMD EPYC)."]}}